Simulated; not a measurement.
{"formula": "K3Cd2PdF9", "space_group": "P-3m1", "property": "refractive index and optical absorption", "method": {"name": "r²SCAN by independent particles, moved to HSE06's gap, without excitons, local fields, phonons or spin–orbit coupling", "program": "dft", "known_error": "We have no test on magnets, and in our tests on 54 other crystals with direct gaps over 1.2 eV, it missed the refractive index measured below the gap by 3% on average."}, "notes": ["In a magnet one shift for all transitions is crude, and those within an ion's own shell, which colour many such crystals, are missing.", "The onsets share the error of HSE06's gap. In our one test on a magnet of a 4d or 5d metal HSE06's gap was about 2 eV wider than the measured one, and in 44 magnetic insulators of 3d metals it missed by 0.7 eV on average.", "The remaining notes are on the crystal's structure and ground state.", "r²SCAN can choose the wrong magnetic order, or give one to a crystal that really has none."], "caution": "Some of these results are doubtful; see the notes after them.", "values": {"refractive_index_at_long_wavelengths": 1.52, "electronic_permittivity": 2.3, "refractive_index_at_589_nm": 1.53, "refractive_index_at_589_nm_by_polarisation": {"across c": 1.54, "along c": 1.52}, "birefringence_at_long_wavelengths": 0.015, "birefringence_at_589_nm": 0.023, "abbe_number": 37, "onset_of_direct_absorption_at_1_per_μm_eV": 3.84, "onset_above_band_gap_eV": 0.17, "onset_of_direct_absorption_at_10_per_μm_eV": 4.1, "direct_absorption_at_589_nm_per_μm": 0, "efficiency_of_an_ideal_solar_cell_0.5_μm_thick_by_direct_absorption_percent": 0.2}, "structure": {"cell": {"a": 6.152, "c": 7.55}, "sites": [["K", "1a", 0, 0, 0], ["K", "2d", "1/3", "2/3", 0.3434], ["Cd", "2d", "1/3", "2/3", 0.8319], ["Pd", "1b", 0, 0, 0.5], ["F", "3e", 0.5, 0, 0], ["F", "6i", 0.1661, 0.8339, 0.6626]], "relaxed_in": "r²SCAN", "starting_structure": "a calculated one from the Alexandria database"}, "ground_state": {"method": "r²SCAN", "program": "dft", "energy_above_hull_meV_per_atom": 36, "magnetic_order": "antiferromagnetic"}, "notes_on_the_results": {"notes": ["Every transition is moved up by 1.69 eV, which makes the least direct gap 3.82 eV, as in HSE06. The band gap in HSE06 is 3.67 eV, and without phonons nothing is absorbed between the two.", "The transition across r²SCAN's least direct gap is weak: its Kane energy 2|p|²/m is 0.05 eV, as a mean over polarisations (0.08 across c and 0.00 along c). The first transition at that point whose mean Kane energy is 1 eV or more lies 2.34 eV higher.", "Some polarisation reaches 1 per μm at 3.82 eV, and at 4.08 eV all of them do, a spread of 0.26 eV. By axis, it is first reached at 3.83 eV across c and 4.08 eV along c.", "Up to 11 eV, the mean ε₂, smoothed by 0.1 eV, has 5 peaks, of which the lowest in energy and the most prominent are 0.64 at 4.1 eV, 1.0 at 5.9 eV, 1.1 at 6.9 eV and 1.2 at 8.5 eV.", "The order of its spins splits polarisations that the given structure makes alike, so the spread of the onsets is unsure, and the birefringence may owe something to that order.", "The remaining notes are on the crystal's structure and ground state.", "A non-collinear magnetic order, of which none was calculated, is likely to be lower.", "Without a U, the gap in r²SCAN of a compound with moments on an open d shell can be several times too narrow."]}, "run_times": {"this_property": ["HSE06 single point with band energies, 2 runs (30 atoms, 18 k-points, spin-polarised): 64 s (bands at 1 k-point) and 4.4 min (bands at 9 k-points) on 16 vCPUs (Intel Xeon).", "r²SCAN single point with independent-particle optics (30 atoms, 72 k-points, 259 bands, k·p interpolation between the k-points, spin-polarised): 2.0 min on 16 vCPUs (Intel Xeon).", "r²SCAN single point with independent-particle optics (30 atoms, 72 k-points, 1 k-point for the optics, 55 empty bands, spin-polarised): 2.5 min on 16 vCPUs (Intel Xeon).", "Together these used 2.6 vCPU-hours."]}}